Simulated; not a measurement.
{"formula": "La2AgIn", "space_group": "P4/mmm", "property": "magnetic moments under pressure", "method": {"name": "r²SCAN, from cells of slightly less and more volume with the shape and atoms relaxed, at 0 K", "program": "dft", "known_error": "In our tests of r²SCAN on three strongly magnetic metals, the net moment's fall with pressure was within 12% of the measured one in two of them, but three times too small in YFe₂, and in 29 crystals whose d ln m/d ln V was 1 or more, another meta-GGA found no magnetic order in half, and typically differed by a factor of two in the rest."}, "caution": "Some of these results are doubtful; see the notes after them.", "structure": {"cell": {"a": 3.807, "c": 8.098}, "sites": [["La", "2g", 0, 0, 0.2402], ["Ag", "1c", 0.5, 0.5, 0], ["In", "1d", 0.5, 0.5, 0.5]], "relaxed_in": "r²SCAN", "starting_structure": "a guess, made by putting other elements into another crystal's structure, and relaxing or resizing it with learned potentials"}, "values": {"log_moment_slope_with_log_volume": null, "hydrostatic_bulk_modulus_GPa": 50.9}, "ground_state": {"method": "r²SCAN", "program": "dft", "energy_above_hull_meV_per_atom": 18, "magnetic_order": "ferromagnetic", "kind_of_order_is_decided_in_this_method": false}, "notes_on_the_results": {"notes": ["With 2% less and more volume (steps of 0.02 in ln V), and the shape and atoms relaxed, in the same magnetic order, the pressure changes by +1.06 and −0.98 GPa, which is a bulk modulus of 50.9 GPa. Each 1% of volume changes a by 0.42% and c by 0.16%.", "The integral of the spin density's size, which is 0.13 μB per atom, changes by +6.08% when squeezed and by −11.30% when stretched. Those make no single slope, as where the spin state changes. The squeezed side alone gives a d ln m/d ln V of −3.04 and the stretched side −5.65, and neither counts as a result.", "The remaining notes are on the crystal's structure and ground state.", "Learned potentials relaxed some other structures of this formula and put them higher, and DFT didn't calculate them, so one may still be lower.", "The magnetic order is undecided, since the lowest states are too close to rank with confidence. DFT often gives a metal weak moments that the real one lacks, so this one's may not be real."]}, "run_times": {"this_property": ["r²SCAN relaxation in a fixed cell, 5 runs (4 atoms, 1,960 k-points, spin-polarised): from 15 s (1 step) to 36 s (3 steps) on 16 vCPUs, summing to 2.1 min."]}}